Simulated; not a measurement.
{"series": "Responses to fields and strains: ZrO2 with 1 X on cation sites and 1 anion vacancy, in a cell of 32 formula units, as a (111) film at +1% strain", "what_changes": "the element X", "about": "These values are gathered from the members' own records, and the series may have further members that aren't given here. A pair of members is compared in the methods that have both. The methods disagree on it if two put it in opposite orders, each by more than any stated margin, and it's otherwise too close to tell if one is within that margin. Signs are counted likewise. A percentage is null where the mean size is within the margin. Agreement between methods doesn't show that they're right.", "quantities": [{"quantity": "the polar phase's static permittivity normal to the film", "methods_and_checks": ["DFT, for one domain at 0 K, from structures that the learned potential PET-MAD proposed. Each functional has its own relaxations. Against measurements, the static permittivity of stress-free cells in r²SCAN+rVV10 had errors of −31 to +145% (8 values) in HfO2 and its alloys and −11 to +27% (6 values) in ZrO2 and its alloys."], "members": [{"member": "Sr", "r²SCAN+rVV10": 26.0, "r²SCAN": 26.9, "PBEsol": 27.3, "LDA": 25.6}, {"member": "Mg", "r²SCAN+rVV10": 25.9, "r²SCAN": 26.5, "PBEsol": 27.2, "LDA": 25.7}, {"member": "Ca", "r²SCAN+rVV10": 26.1, "r²SCAN": 26.9, "PBEsol": 27.4, "LDA": 25.9}, {"member": "Ba", "r²SCAN+rVV10": 25.7, "r²SCAN": 26.7, "PBEsol": 27.1, "LDA": 25.2}], "agreement": {"margin": 0.3, "all methods": {"on_each_member's_sign": {"agree": 4, "disagree": 0}, "on_each_pair's_order": {"agree": 0, "disagree": 0, "too_close_to_tell": 6}}, "r²SCAN against r²SCAN+rVV10": {"on_each_member's_sign": {"agree": 4, "disagree": 0}, "on_each_pair's_order": {"agree": 0, "disagree": 0, "too_close_to_tell": 6}, "mean_difference": 0.825, "mean_absolute_difference_as_percent_of_the_mean_size": 3.2, "mean_absolute_difference_in_changes_between_members_as_percent_of_their_mean_size": null}, "PBEsol against r²SCAN+rVV10": {"on_each_member's_sign": {"agree": 4, "disagree": 0}, "on_each_pair's_order": {"agree": 0, "disagree": 0, "too_close_to_tell": 6}, "mean_difference": 1.33, "mean_absolute_difference_as_percent_of_the_mean_size": 5.1, "mean_absolute_difference_in_changes_between_members_as_percent_of_their_mean_size": null}, "LDA against r²SCAN+rVV10": {"on_each_member's_sign": {"agree": 4, "disagree": 0}, "on_each_pair's_order": {"agree": 1, "disagree": 0, "too_close_to_tell": 5}, "mean_difference": -0.325, "mean_absolute_difference_as_percent_of_the_mean_size": 1.3, "mean_absolute_difference_in_changes_between_members_as_percent_of_their_mean_size": null}}}, {"quantity": "the polar phase's e33, in C/m²", "methods_and_checks": ["DFT, for one domain at 0 K, from structures that the learned potential PET-MAD proposed. Each functional has its own relaxations. Signs are for an axis along the polarisation, as counted from the fluorite structure. This quantity wasn't checked against measurements in HfO2 or ZrO2."], "members": [{"member": "Sr", "r²SCAN+rVV10": -1.46, "r²SCAN": -1.31, "PBEsol": -1.35, "LDA": -1.54}, {"member": "Mg", "r²SCAN+rVV10": -1.36, "r²SCAN": -1.26, "PBEsol": -1.28, "LDA": -1.44}, {"member": "Ca", "r²SCAN+rVV10": -1.35, "r²SCAN": -1.19, "PBEsol": -1.24, "LDA": -1.42}, {"member": "Ba", "r²SCAN+rVV10": -1.5, "r²SCAN": -1.37, "PBEsol": -1.42, "LDA": -1.62}], "agreement": {"margin": 0.015, "all methods": {"on_each_member's_sign": {"agree": 4, "disagree": 0}, "on_each_pair's_order": {"agree": 5, "disagree": 0, "too_close_to_tell": 1}}, "r²SCAN against r²SCAN+rVV10": {"on_each_member's_sign": {"agree": 4, "disagree": 0}, "on_each_pair's_order": {"agree": 5, "disagree": 0, "too_close_to_tell": 1}, "mean_difference": 0.135, "mean_absolute_difference_as_percent_of_the_mean_size": 9.5, "mean_absolute_difference_in_changes_between_members_as_percent_of_their_mean_size": 36.4}, "PBEsol against r²SCAN+rVV10": {"on_each_member's_sign": {"agree": 4, "disagree": 0}, "on_each_pair's_order": {"agree": 5, "disagree": 0, "too_close_to_tell": 1}, "mean_difference": 0.095, "mean_absolute_difference_as_percent_of_the_mean_size": 6.7, "mean_absolute_difference_in_changes_between_members_as_percent_of_their_mean_size": 21.8}, "LDA against r²SCAN+rVV10": {"on_each_member's_sign": {"agree": 4, "disagree": 0}, "on_each_pair's_order": {"agree": 5, "disagree": 0, "too_close_to_tell": 1}, "mean_difference": -0.0875, "mean_absolute_difference_as_percent_of_the_mean_size": 6.2, "mean_absolute_difference_in_changes_between_members_as_percent_of_their_mean_size": 27.3}}}, {"quantity": "the polar phase's d33 with its plane clamped, in pm/V", "methods_and_checks": ["DFT, for one domain at 0 K, from structures that the learned potential PET-MAD proposed. Each functional has its own relaxations. Signs are for an axis along the polarisation, as counted from the fluorite structure. This quantity wasn't checked against measurements in HfO2 or ZrO2."], "members": [{"member": "Sr", "r²SCAN+rVV10": -2.07, "r²SCAN": -2.34, "PBEsol": -1.87, "LDA": -1.38}, {"member": "Mg", "r²SCAN+rVV10": -1.01, "r²SCAN": -1.46, "PBEsol": -0.86, "LDA": -0.09}, {"member": "Ca", "r²SCAN+rVV10": -1.35, "r²SCAN": -1.62, "PBEsol": -1.17, "LDA": -0.51}, {"member": "Ba", "r²SCAN+rVV10": -2.31, "r²SCAN": -2.61, "PBEsol": -2.12, "LDA": -1.71}], "agreement": {"margin": 0.05, "all methods": {"on_each_member's_sign": {"agree": 4, "disagree": 0}, "on_each_pair's_order": {"agree": 6, "disagree": 0}}, "r²SCAN against r²SCAN+rVV10": {"on_each_member's_sign": {"agree": 4, "disagree": 0}, "on_each_pair's_order": {"agree": 6, "disagree": 0}, "mean_difference": -0.322, "mean_absolute_difference_as_percent_of_the_mean_size": 19.1, "mean_absolute_difference_in_changes_between_members_as_percent_of_their_mean_size": 12.3}, "PBEsol against r²SCAN+rVV10": {"on_each_member's_sign": {"agree": 4, "disagree": 0}, "on_each_pair's_order": {"agree": 6, "disagree": 0}, "mean_difference": 0.18, "mean_absolute_difference_as_percent_of_the_mean_size": 10.7, "mean_absolute_difference_in_changes_between_members_as_percent_of_their_mean_size": 3.5}, "LDA against r²SCAN+rVV10": {"on_each_member's_sign": {"agree": 4, "disagree": 0}, "on_each_pair's_order": {"agree": 6, "disagree": 0}, "mean_difference": 0.763, "mean_absolute_difference_as_percent_of_the_mean_size": 45.3, "mean_absolute_difference_in_changes_between_members_as_percent_of_their_mean_size": 24.0}}}, {"quantity": "the tetragonal phase's static permittivity normal to the film, with its fourfold axis at about 55° to the film's normal", "methods_and_checks": ["DFT, for one domain at 0 K, from structures that the learned potential PET-MAD proposed. Each functional has its own relaxations. Against measurements, the static permittivity of stress-free cells in r²SCAN+rVV10 had errors of −31 to +145% (8 values) in HfO2 and its alloys and −11 to +27% (6 values) in ZrO2 and its alloys."], "members": [{"member": "Sr", "note": "In r²SCAN and PBEsol the tetragonal cell has distorted with the cell's own period, and only 48 to 52% of the Hf and Zr that could have eight bonds keep them. That can halve its permittivity. The other methods are in a less distorted form.", "r²SCAN+rVV10": 36.1, "r²SCAN": 35.0, "PBEsol": 36.4, "LDA": 34.5}, {"member": "Mg", "r²SCAN+rVV10": 36.0, "r²SCAN": 38.3, "PBEsol": 37.9, "LDA": 33.0}, {"member": "Ca", "r²SCAN+rVV10": 36.3, "r²SCAN": 38.7, "PBEsol": 38.2, "LDA": 33.2}, {"member": "Ba", "note": "In every method the tetragonal cell has distorted with the cell's own period, and only 41 to 44% of the Hf and Zr that could have eight bonds keep them. That can halve its permittivity.", "r²SCAN+rVV10": 30.5, "r²SCAN": 31.8, "PBEsol": 32.0, "LDA": 29.7}], "agreement": {"margin": 0.3, "all methods": {"on_each_member's_sign": {"agree": 4, "disagree": 0}, "on_each_pair's_order": {"agree": 3, "disagree": 2, "too_close_to_tell": 1}}, "r²SCAN against r²SCAN+rVV10": {"on_each_member's_sign": {"agree": 4, "disagree": 0}, "on_each_pair's_order": {"agree": 3, "disagree": 0, "too_close_to_tell": 3}, "mean_difference": 1.23, "mean_absolute_difference_as_percent_of_the_mean_size": 5.1, "mean_absolute_difference_in_changes_between_members_as_percent_of_their_mean_size": 65.7}, "PBEsol against r²SCAN+rVV10": {"on_each_member's_sign": {"agree": 4, "disagree": 0}, "on_each_pair's_order": {"agree": 3, "disagree": 0, "too_close_to_tell": 3}, "mean_difference": 1.4, "mean_absolute_difference_as_percent_of_the_mean_size": 4.0, "mean_absolute_difference_in_changes_between_members_as_percent_of_their_mean_size": 29.7}, "LDA against r²SCAN+rVV10": {"on_each_member's_sign": {"agree": 4, "disagree": 0}, "on_each_pair's_order": {"agree": 3, "disagree": 0, "too_close_to_tell": 3}, "mean_difference": -2.12, "mean_absolute_difference_as_percent_of_the_mean_size": 6.1, "mean_absolute_difference_in_changes_between_members_as_percent_of_their_mean_size": 47.4}}}, {"quantity": "the monoclinic phase's static permittivity normal to the film, with its long axis (when stress-free) at about 55° to the film's normal, its twofold axis at about 55° to the film's normal and the normal within its obtuse angle", "methods_and_checks": ["DFT, for one domain at 0 K, from structures that the learned potential PET-MAD proposed. Each functional has its own relaxations. Against measurements, the static permittivity of stress-free cells in r²SCAN+rVV10 had errors of −31 to +145% (8 values) in HfO2 and its alloys and −11 to +27% (6 values) in ZrO2 and its alloys."], "members": [{"member": "Sr", "r²SCAN+rVV10": 23.1, "r²SCAN": 23.5, "PBEsol": 23.7, "LDA": 22.0}, {"member": "Mg", "note": "In every method the monoclinic cell lies 25 to 26% of the way from the pure phase to the antipolar phase, so its permittivity can be far from an undistorted one's.", "r²SCAN+rVV10": 22.2, "r²SCAN": 22.7, "PBEsol": 22.9, "LDA": 21.4}, {"member": "Ca", "r²SCAN+rVV10": 22.6, "r²SCAN": 23.0, "PBEsol": 23.2, "LDA": 21.7}, {"member": "Ba", "r²SCAN+rVV10": 23.3, "r²SCAN": 23.7, "PBEsol": 23.9, "LDA": 22.3}], "agreement": {"margin": 0.2, "all methods": {"on_each_member's_sign": {"agree": 4, "disagree": 0}, "on_each_pair's_order": {"agree": 5, "disagree": 0, "too_close_to_tell": 1}}, "r²SCAN against r²SCAN+rVV10": {"on_each_member's_sign": {"agree": 4, "disagree": 0}, "on_each_pair's_order": {"agree": 5, "disagree": 0, "too_close_to_tell": 1}, "mean_difference": 0.425, "mean_absolute_difference_as_percent_of_the_mean_size": 1.9, "mean_absolute_difference_in_changes_between_members_as_percent_of_their_mean_size": 7.9}, "PBEsol against r²SCAN+rVV10": {"on_each_member's_sign": {"agree": 4, "disagree": 0}, "on_each_pair's_order": {"agree": 5, "disagree": 0, "too_close_to_tell": 1}, "mean_difference": 0.625, "mean_absolute_difference_as_percent_of_the_mean_size": 2.7, "mean_absolute_difference_in_changes_between_members_as_percent_of_their_mean_size": 7.9}, "LDA against r²SCAN+rVV10": {"on_each_member's_sign": {"agree": 4, "disagree": 0}, "on_each_pair's_order": {"agree": 5, "disagree": 0, "too_close_to_tell": 1}, "mean_difference": -0.95, "mean_absolute_difference_as_percent_of_the_mean_size": 4.2, "mean_absolute_difference_in_changes_between_members_as_percent_of_their_mean_size": 26.3}}}]}